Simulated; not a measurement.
{"formula": "AgAlGeTe4", "space_group": "I-4", "property": "orbital make-up of the electronic states", "method": {"name": "r²SCAN+rVV10, with Löwdin's projections of the states", "program": "our DFT code", "known_error": "In our tests on 61 crystals, our DFT code and VASP agreed within 0.05 eV on a centre and 1 point on a share nine times in ten, but another choice of orbitals often changes a share by 10 to 60% of itself, and typically moves a centre by 0.1 eV, or by 0.3 for an early metal's d and 0.7 for a metal's p."}, "notes": ["Our DFT code projects the states on free atoms' orbitals, made orthogonal by Löwdin's method, and our own script averages over energy, so counts and shares are approximate.", "A shell's centre is the mean energy of the middle 80% of its filled states, over all its element's atoms, and its marks are the means around their 10% and 90% points. Its count includes its share of the bonds, so a formally empty shell has one too.", "Energies are from the valence-band top, and states are counted down to −12 eV, or −17 for Al 3p, Ge 4s, Ge 4p, Te 5s and Te 5p. A shell may have gaps between its marks, so its centre is a mean and needn't be a level. Weight in a distant band can pull a mark far out, and the centre too.", "The shares of the highest filled and the lowest empty state are means over any states that are degenerate with them. Those within 0.3 eV can differ, since a flatter band nearby can outweigh that state.", "The rest of the states lies in shells that aren't named, such as most elements' outer s, or in no orbital, as between the atoms. Most metals' empty p shells aren't projected on, so their neighbours' counts and shares take in part of that weight.", "These states are calculated without spin–orbit coupling, which would split Te 5p.", "The remaining notes are on the crystal's structure and ground state.", "r²SCAN+rVV10 puts Cu's and Ag's filled d levels too high, so such a compound's gap is typically 0.6 to 1.1 eV too narrow, and can close.", "With spin–orbit coupling a gap in r²SCAN+rVV10 is usually too narrow, so it needn't be nearer the real one than the gap without."], "structure": {"cell": {"a": 6.124, "c": 11.541}, "sites": [["Ag", "2a", 0, 0, 0], ["Al", "2c", 0, 0.5, 0.25], ["Ge", "2b", 0, 0, 0.5], ["Te", "8g", 0.2221, 0.2534, 0.6381]], "relaxed_in": "r²SCAN+rVV10", "starting_structure": "a calculated one, made by putting other elements into a structure from the Materials Project or the Crystallography Open Database and relaxing it with the learned potential PET-OMat"}, "values": {"filled_shells": {"Ag 4d": {"electrons_per_atom": 9.9, "centre_eV": -3.75, "lower_mark_eV": -4.4, "upper_mark_eV": -2.1}, "Al 3p": {"electrons_per_atom": 1.9, "centre_eV": null, "lower_mark_eV": null, "upper_mark_eV": -1.4}, "Ge 4s": {"electrons_per_atom": 1.4, "centre_eV": -9.29, "lower_mark_eV": -12.5, "upper_mark_eV": -6.1}, "Ge 4p": {"electrons_per_atom": 2.5, "centre_eV": null, "lower_mark_eV": null, "upper_mark_eV": -1.7}, "Te 5s": {"electrons_per_atom": 1.8, "centre_eV": -11.0, "lower_mark_eV": -12.4, "upper_mark_eV": -5.7}, "Te 5p": {"electrons_per_atom": 4.3, "centre_eV": -2.48, "lower_mark_eV": -5.2, "upper_mark_eV": -0.5}}, "shares_within_0.3_eV_of_the_valence_band_top_percent": {"Te 5p": 84, "Ag 4d": 8, "Ge 4p": 2, "Te 5s": 1, "Al 3p": 1, "the rest": 4}, "shares_within_0.3_eV_of_the_conduction_band_bottom_percent": {"Te 5p": 58, "Ge 4s": 23, "Al 3p": 7, "Ag 4d": 2, "Ge 4p": 1, "the rest": 8}, "shares_of_the_highest_filled_state_percent": {"Te 5p": 86, "Ag 4d": 8, "Te 5s": 1, "Ge 4p": 1, "the rest": 4}, "shares_of_the_lowest_empty_state_percent": {"Te 5p": 56, "Ge 4s": 24, "Al 3p": 8, "Ag 4d": 3, "Te 5s": 1, "the rest": 9}}, "ground_state": {"method": "r²SCAN+rVV10", "program": "our DFT code", "energy_above_hull_meV_per_atom": 0, "magnetic_order": "none"}, "notes_on_the_results": {"notes": ["Part of Al 3p lies far down, among the s bands, which pull its lower mark down to −11.5 eV, and can pull its centre too, which comes out at −4.81 eV, so neither is given as a value.", "Part of Ge 4p lies far down, among the s bands, which pull its lower mark down to −11.2 eV, and can pull its centre too, which comes out at −4.52 eV, so neither is given as a value."]}, "run_times": {"this_property": ["Our DFT code, r²SCAN+rVV10 single point with density of states (7 atoms, 6×6×6 k-mesh, 10×10×10 k-mesh for the density of states): 22 s on 16 vCPUs (AMD EPYC)."]}}